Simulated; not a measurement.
{"formula": "Ag2PO3F", "space_group": "C2/c", "property": "refractive index and optical absorption", "method": {"name": "r²SCAN by independent particles, moved to HSE06's gap, without excitons, local fields, phonons or spin–orbit coupling", "program": "dft", "known_error": "In our tests on 54 crystals with direct gaps over 1.2 eV, it missed the refractive index measured below the gap by 3% on average, while Abbe numbers were about a quarter too high, and absorption near the edge was often only half the measured."}, "notes": ["The onsets share the error of HSE06's gap. In our tests on 80 compounds of Cu or Ag, HSE06 missed the measured gap by 0.35 eV on average, and was usually too narrow.", "The remaining notes are on the crystal's structure and ground state.", "r²SCAN puts Cu's and Ag's filled d levels too high, so such a compound's gap is typically 0.8 to 1.5 eV too narrow, and can close."], "values": {"refractive_index_at_long_wavelengths": 1.79, "electronic_permittivity": 3.2, "refractive_index_at_589_nm": 1.82, "refractive_index_at_589_nm_by_polarisation": {"at 16° from c": 1.8, "at 11° from a": 1.83, "along b": 1.83}, "birefringence_at_long_wavelengths": 0.028, "birefringence_at_589_nm": 0.031, "abbe_number": null, "onset_of_direct_absorption_at_1_per_μm_eV": 3.48, "onset_above_band_gap_eV": 0.8, "onset_of_direct_absorption_at_10_per_μm_eV": 5.63, "direct_absorption_at_589_nm_per_μm": 0, "efficiency_of_an_ideal_solar_cell_0.5_μm_thick_by_direct_absorption_percent": 2.3}, "structure": {"cell": {"a": 9.35, "b": 5.446, "c": 14.825, "beta": 84.83}, "sites": [["Ag", "4a", 0, 0, 0], ["Ag", "4e", 0, 0.0336, 0.25], ["Ag", "8f", 0.1255, 0.4466, 0.6768], ["P", "8f", 0.1947, 0.4506, 0.883], ["O", "8f", 0.0802, 0.2547, 0.8751], ["O", "8f", 0.1539, 0.1491, 0.1146], ["O", "8f", 0.1839, 0.3364, 0.3176], ["F", "8f", 0.1571, 0.4339, 0.4805]], "relaxed_in": "r²SCAN", "starting_structure": "a measured one from the Crystallography Open Database"}, "ground_state": {"method": "r²SCAN", "program": "dft", "energy_above_hull_meV_per_atom": 4, "magnetic_order": "none"}, "notes_on_the_results": {"notes": ["Every transition is moved up by 1.31 eV, which makes the least direct gap 2.70 eV, as in HSE06. The band gap in HSE06 is 2.67 eV, and without phonons nothing is absorbed between the two.", "The transition across r²SCAN's least direct gap, at Γ, is forbidden or nearly so: its Kane energy 2|p|²/m is under 0.01 eV. No transition at that point up to 3.0 eV higher has a mean Kane energy of 1 eV.", "Direct absorption that is under 1 per μm, but can still matter in a thick piece, begins at the least direct gap of 2.70 eV.", "Some polarisation reaches 1 per μm at 3.42 eV, and at 3.56 eV all of them do, a spread of 0.14 eV. The first polarisation lies at 14° from a and the last perpendicular to the ab plane, 78° apart.", "The mean index rises by 0.0255 from 656 to 486 nm, for an Abbe number of 32.1, which doesn't count, since the crystal absorbs at or near those wavelengths.", "Sunlight (AM1.5G) offers 4.3 mA/cm² above the band gap of 2.67 eV, of which a film 500 nm thick on a mirror, with no reflection at its front, absorbs 1.1. With only the radiative loss of a perfect absorber with that gap, a film's efficiency would be 2.3%."]}, "run_times": {"this_property": ["HSE06 single point with band energies (28 atoms, 42 k-points, bands at 2 k-points): 70 s on 16 vCPUs (AMD EPYC).", "r²SCAN single point with independent-particle optics, 2 runs (28 atoms, 42 k-points): 36 s (1 k-point for the optics, 36 empty bands) and 15 min (82 empty bands) on 4 vCPUs (AMD EPYC).", "Together these used 82 vCPU-minutes."]}}